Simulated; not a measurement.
{"material": "amorphous Ti₀.₆Ca₀.₄O₁.₁₆N₀.₂₉ on GaN", "family": "amorphous insulators on GaN and silicon carbide", "design": {"channel": "GaN", "host": "Ti", "guest": "Ca", "share": 0.4, "nitrogen": 0.2}, "what": "one cell of amorphous Ti₀.₆Ca₀.₄O₁.₁₆N₀.₂₉", "formula": "Ca18Ti27N14O51", "method": "Quenched from the melt with the learned potential PET-MAD, which also gave the vibrations, and relaxed with its cell in r²SCAN (our DFT code). The gap with vibrations is from one snapshot, so its difference from the gap at rest is noisy. A gap is at Γ. It passes over one filled level for every 20 anions, and up to as many empty ones that are spread over fewer than ten atoms. The optical permittivity is from r²SCAN in VASP.", "check_against_measurements": {"summary": "Barriers for holes were compared with 18 photoemission values from three groups, mostly of simple oxides on GaN. A change of insulator within one group's values was 0.63 eV off, against 1.03 eV for predicting no change, but among the metal oxides alone it was hardly better than predicting no change. Barriers for electrons failed the same check (1.6 eV off, no better than no change), and oxynitrides, the interface's own dipole and the other properties are unchecked.", "properties": {"barrier for holes": {"bar": "missed, with an error in a change of 0.63 eV, where 0.5 was allowed and predicting no change gives 1.03", "least_change_taken_as_resolved": "0.65 eV"}}, "failed": {"barrier for electrons": "an error in a change of 1.63 eV, against a bar of 0.50 and 1.60 for predicting no change"}}, "known_limit": "Against 12 measured cases on GaN and SiC, ten of this method's conduction edges were within about 0.8 eV, as often high as low. MgO's was about 3 eV too low, and that of an oxide of Al and Ti 1.5 eV too high. So a change in the barrier for electrons between insulators was no better than predicting none.", "caveats": ["By our own rule, a cell is partly crystallised if its cations' strongest Bragg peak is over half a perfect crystal's. Glassy ones have 0.15 to 0.4 of it, and some lie between.", "The hybrid's gaps of these glasses can miss those of real films by about 2 eV either way. Silica's is 9.9 eV against a measured 8.9 (Afanas'ev and Stesmans, 2000), and MgO's barriers on GaN are 2.3 eV for holes and 0.1 for electrons, against a measured 1.2 and 2.8 (Supardan and colleagues, 2019)."], "quench_ps": 14.7, "partly_crystallised": false, "density_g_cm3": 3.207, "optical_permittivity_zz": 4.096, "gap_ev": {"r2scan": 2.758, "hse06": 3.686, "dielectric_dependent_pbe0": 4.392, "dielectric_dependent_pbe0_with_vibrations": 4.221}, "cations": {"Ca": {"anions_around": 5.778, "median_bond_angstrom": 2.411}, "Ti": {"anions_around": 5.0, "median_bond_angstrom": 1.922}}, "largest_force_left_ev_angstrom": 0.062, "structure_from_learned_potential": {"lattice_angstrom": [[11.621, 0.0, 0.0], [0.0, 11.621, 0.0], [0.0, 0.0, 11.621]], "sites_fractional": [["O", 0.0843, 0.4157, 0.5021], ["O", 0.6124, 0.4278, 0.8413], ["O", 0.467, 0.2571, 0.9771], ["Ti", 0.1966, 0.1182, 0.7339], ["O", 0.9501, 0.9805, 0.5066], ["Ca", 0.2904, 0.6136, 0.7029], ["O", 0.4136, 0.0485, 0.1515], ["N", 0.2988, 0.2566, 0.7239], ["O", 0.5021, 0.3776, 0.5428], ["Ti", 0.5163, 0.5665, 0.887], ["N", 0.2553, 0.861, 0.1181], ["Ca", 0.0742, 0.4168, 0.093], ["O", 0.4576, 0.2868, 0.2908], ["O", 0.2555, 0.3846, 0.9909], ["Ti", 0.5915, 0.2478, 0.8901], ["O", 0.5017, 0.5266, 0.0349], ["Ca", 0.4885, 0.1044, 0.364], ["Ti", 0.2823, 0.9845, 0.2209], ["Ca", 0.1524, 0.5657, 0.3814], ["Ti", 0.9485, 0.3661, 0.4229], ["Ca", 0.8173, 0.6461, 0.8697], ["O", 0.89, 0.1156, 0.7299], ["O", 0.4808, 0.5393, 0.7003], ["Ca", 0.5805, 0.8493, 0.8556], ["O", 0.8779, 0.1059, 0.2433], ["O", 0.0367, 0.8072, 0.0623], ["O", 0.1811, 0.4401, 0.7335], ["O", 0.0551, 0.363, 0.8886], ["O", 0.1762, 0.1593, 0.8888], ["O", 0.8066, 0.687, 0.6646], ["O", 0.5535, 0.258, 0.7155], ["Ca", 0.8562, 0.8766, 0.1003], ["O", 0.3322, 0.5694, 0.5013], ["O", 0.3153, 0.009, 0.7444], ["N", 0.7284, 0.2121, 0.9741], ["N", 0.2019, 0.8359, 0.8848], ["Ti", 0.7184, 0.0511, 0.9397], ["Ti", 0.0418, 0.5065, 0.8099], ["Ti", 0.8113, 0.5265, 0.6133], ["Ti", 0.421, 0.2474, 0.6125], ["Ti", 0.3213, 0.783, 0.9799], ["O", 0.6289, 0.6688, 0.9004], ["O", 0.8992, 0.8362, 0.2863], ["O", 0.7557, 0.7986, 0.4615], ["O", 0.7561, 0.9458, 0.8067], ["Ti", 0.9117, 0.9667, 0.8136], ["O", 0.2336, 0.7888, 0.6105], ["Ca", 0.1062, 0.9992, 0.0165], ["Ti", 0.668, 0.7399, 0.5789], ["O", 0.5169, 0.7963, 0.1907], ["N", 0.1329, 0.0498, 0.224], ["N", 0.9099, 0.0229, 0.955], ["O", 0.8081, 0.6885, 0.0611], ["Ti", 0.5431, 0.9368, 0.1473], ["Ca", 0.404, 0.3794, 0.1142], ["N", 0.5798, 0.0817, 0.8637], ["Ti", 0.21, 0.3231, 0.863], ["Ti", 0.8817, 0.5828, 0.1523], ["Ca", 0.9922, 0.7721, 0.6393], ["O", 0.6717, 0.9336, 0.0423], ["N", 0.0837, 0.979, 0.7155], ["O", 0.0053, 0.5818, 0.9477], ["Ti", 0.3973, 0.3941, 0.3772], ["Ti", 0.7096, 0.4991, 0.3896], ["O", 0.331, 0.962, 0.3654], ["Ti", 0.1855, 0.3318, 0.596], ["O", 0.9504, 0.8017, 0.8425], ["N", 0.7735, 0.603, 0.2792], ["O", 0.9022, 0.4964, 0.751], ["Ti", 0.2156, 0.8874, 0.7304], ["Ca", 0.3442, 0.7857, 0.4397], ["O", 0.2099, 0.6586, 0.0355], ["O", 0.5326, 0.5101, 0.3696], ["Ca", 0.9202, 0.2251, 0.904], ["O", 0.517, 0.7196, 0.5031], ["O", 0.4389, 0.8886, 0.9757], ["O", 0.6827, 0.12, 0.4932], ["Ti", 0.5938, 0.4146, 0.6827], ["Ca", 0.7842, 0.9906, 0.3769], ["Ti", 0.0189, 0.166, 0.223], ["Ca", 0.7872, 0.273, 0.1662], ["Ca", 0.0707, 0.8995, 0.3778], ["Ca", 0.6199, 0.6511, 0.131], ["O", 0.6185, 0.9996, 0.267], ["O", 0.0328, 0.5972, 0.2063], ["N", 0.9074, 0.2335, 0.5037], ["Ti", 0.9737, 0.1052, 0.5972], ["Ca", 0.3956, 0.0768, 0.9395], ["O", 0.3065, 0.3077, 0.4938], ["N", 0.7524, 0.3462, 0.3648], ["Ti", 0.8668, 0.7159, 0.379], ["N", 0.6594, 0.556, 0.5608], ["N", 0.1127, 0.193, 0.6108], ["O", 0.869, 0.4404, 0.1006], ["O", 0.1026, 0.6504, 0.7648], ["Ca", 0.6141, 0.0498, 0.6652], ["Ti", 0.1533, 0.7394, 0.1581], ["O", 0.0129, 0.221, 0.0802], ["O", 0.3919, 0.6712, 0.8719], ["O", 0.2947, 0.4526, 0.2808], ["Ti", 0.7494, 0.2597, 0.5033], ["O", 0.0012, 0.7184, 0.4568], ["O", 0.7434, 0.3655, 0.6342], ["Ti", 0.4904, 0.5673, 0.5202], ["Ti", 0.074, 0.7314, 0.9181], ["O", 0.0163, 0.3225, 0.2871], ["O", 0.1924, 0.7454, 0.314], ["O", 0.4506, 0.112, 0.5584], ["O", 0.6066, 0.8491, 0.6627], ["N", 0.8705, 0.5162, 0.4702]]}, "structure_after_r2scan": {"lattice_angstrom": [[11.735, 0.215, -0.068], [0.215, 11.588, 0.06], [-0.068, 0.06, 11.528]], "sites_fractional": [["O", 0.0858, 0.4167, 0.4993], ["O", 0.6114, 0.4266, 0.8416], ["O", 0.4632, 0.2625, 0.9799], ["Ti", 0.2069, 0.12, 0.7351], ["O", 0.9529, 0.9746, 0.5132], ["Ca", 0.2867, 0.6108, 0.7013], ["O", 0.4091, 0.0482, 0.1532], ["N", 0.3041, 0.254, 0.7265], ["O", 0.5012, 0.3801, 0.5438], ["Ti", 0.5201, 0.5685, 0.8842], ["N", 0.2595, 0.8594, 0.1162], ["Ca", 0.0712, 0.408, 0.0959], ["O", 0.4589, 0.2897, 0.2932], ["O", 0.25, 0.3829, 0.9985], ["Ti", 0.586, 0.2507, 0.8927], ["O", 0.5058, 0.5305, 0.0344], ["Ca", 0.4817, 0.1033, 0.3637], ["Ti", 0.2834, 0.9806, 0.2235], ["Ca", 0.1497, 0.5681, 0.3814], ["Ti", 0.9527, 0.3671, 0.422], ["Ca", 0.819, 0.6521, 0.8671], ["O", 0.8837, 0.1188, 0.7249], ["O", 0.4804, 0.5409, 0.6994], ["Ca", 0.5786, 0.8552, 0.8534], ["O", 0.8779, 0.1043, 0.2452], ["O", 0.0409, 0.809, 0.0623], ["O", 0.1811, 0.4385, 0.7364], ["O", 0.0563, 0.356, 0.8892], ["O", 0.1937, 0.1546, 0.8956], ["O", 0.8053, 0.6855, 0.6626], ["O", 0.5565, 0.2592, 0.7165], ["Ca", 0.8591, 0.8732, 0.098], ["O", 0.3332, 0.5741, 0.5022], ["O", 0.3151, 0.9988, 0.7345], ["N", 0.7237, 0.2124, 0.9762], ["N", 0.1987, 0.8332, 0.8804], ["Ti", 0.7151, 0.0516, 0.9423], ["Ti", 0.041, 0.5039, 0.8123], ["Ti", 0.8105, 0.5246, 0.6144], ["Ti", 0.4243, 0.2493, 0.6136], ["Ti", 0.3228, 0.7826, 0.9739], ["O", 0.6294, 0.6708, 0.898], ["O", 0.8942, 0.832, 0.2848], ["O", 0.7538, 0.7944, 0.4576], ["O", 0.7534, 0.9502, 0.8077], ["Ti", 0.9083, 0.9702, 0.8142], ["O", 0.2176, 0.7883, 0.605], ["Ca", 0.1042, 0.0055, 0.0154], ["Ti", 0.6655, 0.7409, 0.5759], ["O", 0.5209, 0.7982, 0.1928], ["N", 0.132, 0.0438, 0.2283], ["N", 0.9065, 0.0267, 0.9547], ["O", 0.8114, 0.6898, 0.0578], ["Ti", 0.5444, 0.9383, 0.1504], ["Ca", 0.4032, 0.3897, 0.1164], ["N", 0.5762, 0.0841, 0.8666], ["Ti", 0.2114, 0.3198, 0.8689], ["Ti", 0.8801, 0.5773, 0.1511], ["Ca", 0.9878, 0.7742, 0.634], ["O", 0.6715, 0.9325, 0.0451], ["N", 0.081, 0.989, 0.7196], ["O", 0.0093, 0.5799, 0.9497], ["Ti", 0.3989, 0.3979, 0.3807], ["Ti", 0.7089, 0.4994, 0.3886], ["O", 0.3374, 0.9598, 0.3673], ["Ti", 0.187, 0.3326, 0.5986], ["O", 0.9506, 0.8048, 0.8409], ["N", 0.7701, 0.6011, 0.2754], ["O", 0.9007, 0.4933, 0.7553], ["Ti", 0.209, 0.8882, 0.7258], ["Ca", 0.3375, 0.784, 0.4431], ["O", 0.2148, 0.6583, 0.0316], ["O", 0.533, 0.5115, 0.37], ["Ca", 0.9103, 0.2325, 0.901], ["O", 0.5146, 0.724, 0.5017], ["O", 0.4354, 0.8889, 0.9713], ["O", 0.6951, 0.1204, 0.4963], ["Ti", 0.5948, 0.4154, 0.6803], ["Ca", 0.7839, 0.9885, 0.3773], ["Ti", 0.0165, 0.1622, 0.2248], ["Ca", 0.7854, 0.2737, 0.1665], ["Ca", 0.0611, 0.8911, 0.3731], ["Ca", 0.6239, 0.6559, 0.1223], ["O", 0.617, 0.0012, 0.2706], ["O", 0.0258, 0.5887, 0.2102], ["N", 0.9172, 0.2338, 0.5017], ["Ti", 0.981, 0.1002, 0.6035], ["Ca", 0.3939, 0.0828, 0.9466], ["O", 0.3082, 0.3094, 0.4953], ["N", 0.7537, 0.3465, 0.3646], ["Ti", 0.8648, 0.7086, 0.3765], ["N", 0.6574, 0.5557, 0.5638], ["N", 0.1141, 0.1977, 0.6197], ["O", 0.8679, 0.4357, 0.0948], ["O", 0.098, 0.6477, 0.7637], ["Ca", 0.6236, 0.0537, 0.6661], ["Ti", 0.1614, 0.7426, 0.1539], ["O", 0.0117, 0.2112, 0.0776], ["O", 0.3911, 0.6713, 0.8665], ["O", 0.2956, 0.4594, 0.2823], ["Ti", 0.7595, 0.2579, 0.5044], ["O", 0.9998, 0.7111, 0.4548], ["O", 0.7454, 0.3634, 0.6341], ["Ti", 0.4911, 0.5715, 0.5195], ["Ti", 0.0768, 0.7294, 0.916], ["O", 0.0164, 0.3189, 0.2841], ["O", 0.1901, 0.7466, 0.3135], ["O", 0.4596, 0.1145, 0.5589], ["O", 0.6091, 0.8532, 0.6602], ["N", 0.8674, 0.5162, 0.4693]]}, "run_times": ["r²SCAN and HSE06 on the channel's crystal in our DFT code (4 atoms): 11 s on 16 vCPUs (Intel Xeon).", "melt, quench and vibrations of the glass with PET-MAD, 6 runs (110 atoms): 2,108 to 2,234 s each on 4 vCPUs (AMD EPYC).", "r²SCAN relaxation of the glass in our DFT code, 6 runs (110 atoms): 172 to 1,082 s each on 16 vCPUs (AMD EPYC, Intel Xeon).", "levels of the glass in our DFT code, once with HSE06 and twice with dielectric-dependent PBE0, 6 runs (110 atoms): 370 to 773 s each on 16 vCPUs (AMD EPYC, Intel Xeon).", "melt and quench of the insulator on the channel with PET-MAD, 10 runs (291 atoms): 683 to 1,849 s each on 16 vCPUs (AMD EPYC, Intel Xeon).", "r²SCAN relaxation of the stack in our DFT code, 10 runs (381 atoms): 472 to 1,217 s each on 16 vCPUs (AMD EPYC, Intel Xeon)."]}